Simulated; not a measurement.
{"molecule": "VF", "what": "How vanadium monofluoride ionises, takes up an electron and breaks into ions, in the gas", "formula": "FV", "about": "Each species is calculated as one molecule in vacuum, in its lowest form found. Molecules are chosen to fill series, and some have never been made.", "series": ["The ions of MF, in the gas", "The ions of VX, in the gas", "The ions of VOₙF, in the gas", "The ions of VFₙ, in the gas", "Ions by the loss of F from MF, in the gas", "Ions by the loss of X from VX, in the gas", "Ions by the loss of F from VOₙF, in the gas", "Ions by the loss of F from VFₙ, in the gas"], "method": {"program": "PySCF 2.15.1, with density fitting. Our own code converges most of its orbitals, by direct minimisation, moves the atoms, and does some of its sums in a faster order.", "structures": "Relaxed in ωB97X-D3(BJ) and def2-TZVP (def2-SVP on C and H past 12 atoms), with core potentials beyond Kr, and with diffuse s and p functions for an anion. Differences of its forces gave the harmonic vibrations. Hirshfeld's charges and spins rest on spherical, spin-restricted Hartree–Fock atoms in their ground configurations, with fractional fillings.", "search": "A neutral's shapes, conformers and spins were searched with the learned potential OrbMol-v2, and then with DFT. Each ion was relaxed in its likely spins, first in def2-SVP, from the neutral's structure, from forms that the potential proposed and, with up to 8 atoms, from stretched and bent ones. It's the lowest form that any start reached, even if its bonds changed. Other isomers weren't searched for, and may lie lower.", "energies": "Differences of single points on those structures, with all electrons and scalar relativity (X2C), in x2c-TZVPPall with diffuse s, p and d functions (on H, x2c-TZVPall with a diffuse s). Each electronic state is the lowest found in ωB97X-D3(BJ), and the other methods start from it. Open shells are unrestricted, and so is a singlet where that was found to lower it. The main method is ωB97M-V, whose VV10 term is added after convergence, and B2GP-PLYP is a double hybrid. Each species has the spin that is lowest in ωB97M-V, unless all three other functionals put another lower. PBE0, and r²SCAN more so, tend to spread a hole or an extra electron too widely, which makes such ions too stable. An anion counts only if it holds its electron, in ωB97M-V and at its own structure, since the energy of one that doesn't depends on the basis.", "CCSD(T)": "On BHandHLYP's determinant of the same state, in x2c-QZVPPall with diffuse s to f functions (on H, x2c-TZVPPall with diffuse s and p). The empty orbitals are cut to the natural ones with fillings over about 10⁻⁴, and MP2 adds the rest. The valence is correlated, with the outer core of groups 1 to 12 and the filled d shell of groups 13 and 14. It isn't extrapolated to a complete basis.", "shared_terms": "Every method's value includes the same spin–orbit shift, from two-component X2C with Boettger's screening, in a split-valence basis, with 30% exact and 70% non-collinear Slater exchange, whose spin part is scaled where a transition metal's spin would otherwise change. In tests that scaling itself lowered a state by up to 0.14 eV (2% of an ionisation energy), and which states had it isn't recorded. The shift can also miss much of a degenerate level's lowering, which matters most in small radicals of heavy metals. Adiabatic values and thresholds are for 0 K, with the same unscaled zero-point energies. Vertical ones have none. An affinity is positive where the anion lies below the neutral.", "neutrals_whose_search_was_refined_in_PBE0-D3(BJ)_in_dft": ["VF"]}, "checks_against_measurements": ["On 24 measured vertical ionisation energies of transition metals' compounds (d⁰ and d¹⁰ halides and oxides, metallocenes and two carbonyls), ωB97M-V is off by a mean of 0.22 eV (2.3%), which passes the limit of 5% that was set beforehand, as do its trends. It had no case like this one, so this counts as unchecked.", "On 23 measured adiabatic ionisation energies of transition metals' compounds (small oxides, carbonyls, Cp compounds and three monofluorides), ωB97M-V is off by a mean of 0.22 eV (2.9%), which passes the limit of 5% that was set beforehand, as do its trends. It had no case like this one, so this counts as unchecked.", "On 36 measured adiabatic electron affinities of transition metals' compounds (mostly oxides and carbonyls, with only two halides), ωB97M-V is off by a mean of 0.20 eV (9.8%), which passes the limit of 12% that was set beforehand, as do its trends. It had no case like this one, so this counts as unchecked.", "On 14 measured vertical detachment energies (two thirds of them of metal halides' closed-shell anions), ωB97M-V is off by a mean of 0.13 eV (2.7%), but that is too few to judge. It gave no value for 1 more. Its mean signed error is -2.0%, and its largest is 0.22 eV. Its differences between related molecules are 17% off, and 5 of the 5 that are clearly not zero have the right sign. The other methods' mean errors are PBE0-D3(BJ) 11.1% on 14, r²SCAN-D4 15.0% on 14, B2GP-PLYP-D3(BJ) 5.4% on 14, CCSD(T) 1.2% on 14.", "On 16 measured thresholds of dissociative ionisation (of halomethanes, three hydrides and three carbonyls), ωB97M-V is off by a mean of 0.25 eV (2.1%), which passes the limit of 3% that was set beforehand, as do its trends. It had no case like this one, so this counts as unchecked.", "Vertical affinities and the other thresholds have no check of their own."], "check_of_the_search": "120 of these molecules, of up to 25 atoms, were drawn at random and calculated again from other starts, with twice the search. Of 63 main-group ones, 59 kept their ionisation energies and adiabatic affinity within 0.05 eV (about 0.5% of an ionisation energy), and in 1 a value changed by over 0.2 eV or only one search found the ion. Of 57 with a transition metal, 54 kept their ionisation energies and adiabatic affinity within 0.05 eV (about 0.5% of an ionisation energy), and in none a value changed by over 0.2 eV or only one search found the ion.", "check_in_a_second_code": "Psi4 1.11 repeated ωB97M-V's single points for 56 small molecules drawn at random, from its own first guess and with no search for the electronic state. Of 99 adiabatic ionisation energies and affinities, 88 agree within 0.02 eV (about 0.2% of an ionisation energy, or 1% of an affinity), and 9 differ by over 0.1 eV. In 8 of those Psi4's total energies are the higher, as they would be if it stopped in a higher state. The median difference is 0.3 meV. ", "doubts": ["Some of these results are doubtful; see the notes after them."], "ionisation": {"vertical_ionisation_energy": {"eV": {"ωB97M-V": 7.37, "PBE0-D3(BJ)": 7.56, "r²SCAN-D4": 7.67, "B2GP-PLYP-D3(BJ)": 7.35, "CCSD(T)": 7.42}, "agreement": "They agree on its sign, and span 0.32 eV (4% of ωB97M-V's).", "of_which_eV": {"spin–orbit": 0.0}}, "adiabatic_ionisation_energy": {"eV": {"ωB97M-V": 7.32, "PBE0-D3(BJ)": 7.49, "r²SCAN-D4": 7.61, "B2GP-PLYP-D3(BJ)": 7.3, "CCSD(T)": 7.37}, "agreement": "They agree on its sign, and span 0.31 eV (4% of ωB97M-V's).", "of_which_eV": {"zero-point": 0.01, "spin–orbit": 0.0}}, "the_ion's_relaxation_from_the_neutral's_structure_in_ωB97M-V_eV": -0.06, "the_orbital_that_is_emptied_in_ωB97M-V": {"percent_on": {"V 4s": 73, "V 3d": 22, "beyond the free atoms' filled and partly filled shells": 5}, "rms_radius_Å": 1.7, "without_that_electron_it_is_a": "quartet"}}, "attachment": {"vertical_electron_affinity": {"eV": {"ωB97M-V": 0.91, "PBE0-D3(BJ)": 0.74, "r²SCAN-D4": 0.67, "B2GP-PLYP-D3(BJ)": 0.87, "CCSD(T)": 1.01}, "agreement": "They agree on its sign, and span 0.34 eV (37% of ωB97M-V's).", "of_which_eV": {"spin–orbit": 0.0}}, "adiabatic_electron_affinity": {"eV": {"ωB97M-V": 0.94, "PBE0-D3(BJ)": 0.75, "r²SCAN-D4": 0.68, "B2GP-PLYP-D3(BJ)": 0.9, "CCSD(T)": 1.04}, "agreement": "They agree on its sign, and span 0.36 eV (38% of ωB97M-V's).", "of_which_eV": {"zero-point": 0.01, "spin–orbit": 0.0}}, "anion's_vertical_detachment_energy": {"eV": {"ωB97M-V": 0.96, "PBE0-D3(BJ)": 0.79, "r²SCAN-D4": 0.72, "B2GP-PLYP-D3(BJ)": 0.93, "CCSD(T)": 1.07}, "agreement": "They agree on its sign, and span 0.35 eV (36% of ωB97M-V's).", "of_which_eV": {"spin–orbit": 0.0}}, "the_ion's_relaxation_from_the_neutral's_structure_in_ωB97M-V_eV": -0.02, "the_extra_electron's_orbital_in_the_relaxed_anion_in_ωB97M-V": {"percent_on": {"V 4s": 79, "beyond the free atoms' filled and partly filled shells": 16}, "rms_radius_Å": 2.6, "without_that_electron_it_is_a": "quintet"}}, "breaking": {"a_threshold_is": "The least energy that an electron has to bring, for two parts at rest in their lowest forms. An ion can appear later than that, since no barrier or rate of breaking is calculated, and attachment happens only at the molecule's resonances, which aren't calculated either. A negative threshold means that the step gives out energy. To break a bond into neutrals or an ion pair, an electron usually has to excite the molecule first, which can take several eV more than the energy given. Only the breaks that are listed were calculated, and another, such as one within a ligand or the loss of H2 or HX, may need less.", "breaks": [{"parts": [{"species": "V", "name": "vanadium atom", "spins": {"V": "quartet", "V⁺": "quintet", "V⁻": "quintet"}, "in_ωB97M-V_eV": {"adiabatic ionisation energy": 6.62, "adiabatic electron affinity": 0.45}}, {"species": "F", "name": "fluorine atom", "spins": {"F": "doublet", "F⁺": "triplet", "F⁻": "singlet"}, "in_ωB97M-V_eV": {"adiabatic ionisation energy": 17.43, "adiabatic electron affinity": 3.34}}], "thresholds": [{"bond dissociation energy at 0 K": "VF → V + F", "eV": {"ωB97M-V": 5.55, "PBE0-D3(BJ)": 5.92, "r²SCAN-D4": 6.23, "B2GP-PLYP-D3(BJ)": 5.47, "CCSD(T)": 5.57}, "agreement": "They agree on its sign, and span 0.76 eV (14% of ωB97M-V's).", "of_which_eV": {"zero-point": -0.04, "spin–orbit": -0.03}}, {"dissociative ionisation": "e⁻ + VF → V⁺ + F + 2 e⁻", "eV": {"ωB97M-V": 12.18, "PBE0-D3(BJ)": 12.29, "r²SCAN-D4": 12.6, "B2GP-PLYP-D3(BJ)": 12.15, "CCSD(T)": 12.43}, "agreement": "They agree on its sign, and span 0.45 eV (4% of ωB97M-V's).", "of_which_eV": {"zero-point": -0.04, "spin–orbit": 0.0}, "dissociation_energy_of_VF⁺_into_these_in_ωB97M-V_eV": 4.86}, {"dissociative ionisation": "e⁻ + VF → V + F⁺ + 2 e⁻", "eV": {"ωB97M-V": 22.98, "PBE0-D3(BJ)": 23.35, "r²SCAN-D4": 23.75, "B2GP-PLYP-D3(BJ)": 22.84, "CCSD(T)": 22.89}, "agreement": "They agree on its sign, and span 0.91 eV (4% of ωB97M-V's).", "of_which_eV": {"zero-point": -0.04, "spin–orbit": -0.03}, "dissociation_energy_of_VF⁺_into_these_in_ωB97M-V_eV": 15.66}, {"dissociative attachment": "e⁻ + VF → V⁻ + F", "eV": {"ωB97M-V": 5.1, "PBE0-D3(BJ)": 5.13, "r²SCAN-D4": 5.32, "B2GP-PLYP-D3(BJ)": 5.14, "CCSD(T)": 5.19}, "agreement": "They agree on its sign, and span 0.22 eV (4% of ωB97M-V's).", "of_which_eV": {"zero-point": -0.04, "spin–orbit": 0.0}, "dissociation_energy_of_VF⁻_into_these_in_ωB97M-V_eV": 6.04}, {"dissociative attachment": "e⁻ + VF → V + F⁻", "eV": {"ωB97M-V": 2.22, "PBE0-D3(BJ)": 2.7, "r²SCAN-D4": 2.94, "B2GP-PLYP-D3(BJ)": 2.12, "CCSD(T)": 2.22}, "agreement": "They agree on its sign, and span 0.82 eV (37% of ωB97M-V's).", "of_which_eV": {"zero-point": -0.04, "spin–orbit": -0.03}, "dissociation_energy_of_VF⁻_into_these_in_ωB97M-V_eV": 3.15}, {"ion pair": "e⁻ + VF → V⁺ + F⁻ + e⁻", "eV": {"ωB97M-V": 8.84, "PBE0-D3(BJ)": 9.07, "r²SCAN-D4": 9.32, "B2GP-PLYP-D3(BJ)": 8.8, "CCSD(T)": 9.08}, "agreement": "They agree on its sign, and span 0.52 eV (6% of ωB97M-V's).", "of_which_eV": {"zero-point": -0.04, "spin–orbit": 0.0}}]}], "notes": ["In ωB97M-V the lowest dissociative ionisation here is e⁻ + VF → V⁺ + F + 2 e⁻, at 12.18 eV. It's the lowest in the other methods too.", "In ωB97M-V the lowest dissociative attachment here is e⁻ + VF → V + F⁻, at 2.22 eV. It's the lowest in the other methods too."]}, "structures": [{"species": "VF", "spin": "quintet", "⟨S²⟩_in_ωB97M-V": 6.01, "spins_relaxed": ["triplet", "quintet"], "in_ωB97X-D3(BJ)": {"parts": [{"part": "V", "count": 1, "Hirshfeld_charge_e": 0.31, "Hirshfeld_spin": 3.96}, {"part": "F", "count": 1, "distances_Å": {"V–F": 1.791}, "Hirshfeld_charge_e": -0.31, "Hirshfeld_spin": 0.04}], "zero_point_energy_eV": 0.041, "harmonic_wavenumbers_cm⁻¹": "663", "atoms_Å": "V 0.000 0.000 0.000; F -1.766 0.004 -0.293"}}, {"species": "VF⁺", "spin": "quartet", "⟨S²⟩_in_ωB97M-V": 3.76, "spins_relaxed": ["doublet", "quartet"], "starts_relaxed": {"by DFT": 5}, "in_ωB97X-D3(BJ)": {"parts": [{"part": "V", "count": 1, "Hirshfeld_charge_e": 1.19, "Hirshfeld_spin": 2.96}, {"part": "F", "count": 1, "distances_Å": {"V–F": 1.723}, "Hirshfeld_charge_e": -0.19, "Hirshfeld_spin": 0.04}], "zero_point_energy_eV": 0.049, "harmonic_wavenumbers_cm⁻¹": "791", "atoms_Å": "V 0.000 0.000 0.000; F -1.695 0.046 -0.309"}}, {"species": "VF⁻", "spin": "quartet", "⟨S²⟩_in_ωB97M-V": 3.8, "spins_relaxed": ["doublet", "quartet", "sextet"], "starts_relaxed": {"by DFT": 6}, "in_ωB97X-D3(BJ)": {"parts": [{"part": "V", "count": 1, "Hirshfeld_charge_e": -0.62, "Hirshfeld_spin": 2.97}, {"part": "F", "count": 1, "distances_Å": {"V–F": 1.844}, "Hirshfeld_charge_e": -0.38, "Hirshfeld_spin": 0.03}], "zero_point_energy_eV": 0.035, "harmonic_wavenumbers_cm⁻¹": "567", "atoms_Å": "V 0.000 0.000 0.000; F -1.818 0.040 -0.308"}}], "notes_on_the_results": {"doubts": ["The methods disagree on the spin of V: the sextet is lower in PBE0-D3(BJ) and r²SCAN-D4, by up to 0.53 eV. The relaxed V is taken as the quartet in every method."]}, "run_times": ["ωB97X-D3(BJ) relaxations of a neutral species, with its vibrations, and its single points in four functionals and with spin–orbit coupling, and its ions at that structure, its Hartree–Fock orbitals and its dipole in small fields, in PySCF, 3 runs (1 to 2 atoms): 14 to 165 s each on 4 vCPUs (AMD EPYC).", "CCSD(T) in a quadruple-zeta basis, in PySCF, 9 runs (1 to 2 atoms): 7 to 147 s each on 4 vCPUs (AMD EPYC).", "ωB97X-D3(BJ) relaxations of a cation, with its vibrations, and its single points in four functionals and with spin–orbit coupling, in PySCF, 3 runs (1 to 2 atoms): 10 to 111 s each on 4 vCPUs (AMD EPYC).", "ωB97X-D3(BJ) relaxations of an anion, with its vibrations, and its single points in four functionals and with spin–orbit coupling, in PySCF, 3 runs (1 to 2 atoms): 13 to 138 s each on 4 vCPUs (AMD EPYC)."]}